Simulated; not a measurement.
{"formula": "GeSiS4", "space_group": "I-4", "property": "point defect", "of": {"defect": "interstitial Ge"}, "method": {"name": "r²SCAN supercell at one k-point, searched from several starting structures in PBEsol, corrected for its size, and set against HSE06's band edges", "program": "VASP 6.6.1, with our DFT code for the band edges and the permittivity, and pydefect 0.10.1 for the correction", "known_error": "This sort of defect wasn't checked systematically, but donors' levels deeper than 0.1 eV were 0.4 eV from measured ones on average, and anion vacancies' 0.6 eV; formation energies were 0.5 eV off for Schottky and Frenkel pairs, nearly all in halides, and a like calculation of neutral oxygen vacancies was 0.8 eV off."}, "notes": ["Charges from +4 to −2 were calculated, in a supercell of 48 atoms whose images lie 11.2 Å apart. There, at one mean-value k-point, away from Γ, VASP relaxed 26 defect structures with PBEsol, and then, with r²SCAN, the best at each charge that the defect held. A relaxation stops, often at its first step in the second functional, once it is predicted to gain under 4 meV more in the first or 8 meV in the second, and that gain is counted. One that runs out of steps may have up to 50 meV left. The size correction (after Kumagai and Oba) uses a static permittivity of 7.2 to 8.6 by axis.", "The remaining notes are on the crystal's structure and ground state.", "The gap in r²SCAN is typically 20 to 30% too narrow, by our tests."], "caution": "Some of these results are doubtful; see the notes after them.", "structure": {"cell": {"a": 5.616, "c": 8.853}, "sites": [["Ge", "2a", 0, 0, 0], ["Si", "2c", 0, 0.5, 0.25], ["S", "8g", 0.223, 0.2591, 0.1288]], "relaxed_in": "r²SCAN", "starting_structure": "a calculated one from the Alexandria database"}, "values": {"host_band_gap_eV": 3.58, "stable_charges": [2, 0, -2], "further_charges_may_be_stable": true, "transition_levels": [{"charges": "+2/0", "above_valence_band_eV": 1.95, "below_conduction_band_eV": 1.63}, {"charges": "0/-2", "above_valence_band_eV": 2.79, "below_conduction_band_eV": 0.79}], "formation_energy_with_fermi_level_at_valence_band_top_eV": {"+4": -1.5, "+3": -1.58, "+2": -1.65, "+1": 0.72, "0": 2.25, "-1": 5.07, "-2": 7.82}, "formation_energy_with_fermi_level_in_mid_gap_eV": 1.93, "growth_for_these_energies": {"favours_the_defect": "most", "chemical_potentials_from_elements_at_0_K_eV": {"Ge": 0.0}, "in_equilibrium_with": ["the phases into which the crystal would decompose, in its place", "elemental Ge"]}, "opposite_growth": {"chemical_potentials_from_elements_at_0_K_eV": {"Ge": -1.21}, "in_equilibrium_with": ["the phases into which the crystal would decompose, in its place", "elemental S", "solid SiS₂ from the Materials Project"], "adds_to_formation_energy_eV": 1.21}, "capture_of_a_carrier": {"charge_before": 1, "captures": "electron", "zero_phonon_line_eV": 2.05, "relaxation_energy_eV": 1.32, "mean_phonon_energy_meV": null, "huang_rhys_factor": null, "classical_barrier_to_nonradiative_capture_eV": null, "emission_peak_if_radiative_eV": 0.73, "emission_width_at_300_K_eV": 0.63}}, "ground_state": {"method": "r²SCAN", "program": "our DFT code", "energy_above_hull_meV_per_atom": 9, "magnetic_order": "none"}, "notes_on_the_results": {"notes": ["Aligned by the mean electrostatic potential, HSE06's valence-band top lies 0.46 eV below r²SCAN's, and its conduction-band bottom 0.30 eV above r²SCAN's, whose gap is 2.82 eV with the supercell's settings. Unless it is said below, a deep level stays put while those edges move, so its depth changes by that edge's shift.", "The level (+2/0) takes more than one electron at once (negative U), and there the charge +1 lies 0.42 eV higher. The level (0/−2) takes more than one electron at once, but there the charge −1 lies 0.04 eV higher, so near that a negative U isn't shown.", "At a charge of +2, it has 6 S at 2.57 to 2.97 Å. At a charge of 0, it has 2 S at 2.34 to 2.78 Å and 1 Ge at 2.53 Å, and one S atom has moved 1.0 Å away from it. At a charge of −2, it has 2 S at 2.39 Å and 1 Ge at 2.48 Å, and one S atom has moved 1.1 Å off its site.", "At a charge of +4 it or the atoms near it can rearrange, but the best such structure that was found misses being stable by 0.16 eV where it comes nearest: it has 4 S at 2.32 Å.", "These energies put the crystal 9 meV per atom above its competing phases of other formulas, which is within the functional's error, so it is taken as level with them, which narrows the chemical potentials' range or fixes them.", "At a charge of +1 the defect can capture an electron from the conduction-band bottom, which frees 2.05 eV. The atoms then rearrange, by 49.3 amu^½ Å in mass-weighted distance, and give 1.32 eV to phonons, so the emission peaks at 0.73 eV. Of that relaxation, 0.09 eV is the correction for the cell's size, mostly for the ions' polarisation beyond it. The motion and its forces are only those within the cell. An atom moves by 1.5 Å or more, so that distance is too long if a like site lies nearer. By the forces that set off that motion, the phonons' mean energy is 19 meV, and so the Huang–Rhys factor is 69. That makes the band 0.37 eV wide at half its height in the cold, and 0.63 eV at 300 K. The two states' parabolas cross 0.10 eV up, which is the classical barrier to capture without light. Any error in HSE06's gap passes into these energies. This capture is at the level (+1/0), 1.53 eV above the valence-band top and 2.05 eV below the conduction-band bottom. That isn't among the levels above, since the state at a charge of +1 misses being stable by 0.42 eV where it comes nearest. In that state, with one unpaired electron and 81% of the atoms' spin on one Ge and three S, it has 6 S at 2.56 to 2.96 Å. One pair of parabolas doesn't describe so long a move, so the phonons' energy, the Huang–Rhys factor and the barrier can't be trusted. The electron is taken from its band's edge, though by this method it first traps itself in this crystal, by perhaps 0.25 eV, which would lower the zero-phonon line by as much. In our tests in GaN, this method's emission peaks were 0.15 to 0.9 eV too low.", "With the Fermi level less than 0.83 eV above the valence-band top its energy is below zero, so it would form until it had pushed the Fermi level back.", "The size correction reaches 4.0 eV, so the energy at a charge of +4 and +3 is less sure. Each charge's spin was chosen in PBEsol, at a k-point that splits degenerate levels, so a higher one may be the true one. Only its likeliest places were calculated, so a lower one may have been missed. Only the nearest neighbours are listed, so longer bonds may be left out. HSE06 often makes so wide a gap too narrow, by a few tenths of an eV or, in the widest, by over 2 eV, so levels may lie further from one edge or both than is given, and one just inside the true gap may be missed. The edges' error also passes into the formation energies of charged states, and of those with a shallow or localised carrier."]}, "run_times": {"this_property": ["Our DFT code, r²SCAN single point (6 atoms, 4×4×4 k-mesh): 13 s on 4 vCPUs (AMD EPYC 7571).", "Our DFT code, HSE06 single point with band energies (6 atoms, 4×4×4 k-mesh, bands at 2 k-points): 17 s on 16 vCPUs (AMD EPYC).", "Our DFT code, r²SCAN single point with band energies (6 atoms, 5×5×5 k-mesh, bands at 4 k-points): 7 s on 4 vCPUs (AMD EPYC).", "Our DFT code, r²SCAN DFPT Γ-point phonons, permittivity and Born charges with their ground state (6 atoms, 4×4×4 k-mesh, further k-points of its own for the field's response): 29 s on 4 vCPUs (Intel Xeon Platinum 8488C).", "pydefect, finite-size charge corrections, 28 runs: 1 to 3 s each on 4 vCPUs, summing to 54 s.", "Its runs, timed or not, include those on the perfect crystal, and any on an element, but not those behind its hull of competing phases."]}}